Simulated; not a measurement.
{"formula": "SmB6O8[B(OH)3](OH)5", "space_group": "P-1", "property": "effective masses", "method": {"name": "r²SCAN+rVV10 without spin–orbit coupling or phonons, as the bare bands' conductivity masses, averaged over each edge's carriers at 300 K", "program": "Our DFT code and BoltzTraP2 26.3.1"}, "notes": ["A carrier's mass is the harmonic mean over directions.", "The distance to the next band is the least at one k-point, among the states within 0.1 eV of the edge.", "A density-of-states mass gives the effective density of states at 300 K, and can lie under the conductivity mass where a band isn't parabolic.", "Real 4f levels, which are left out, can lie within the gap, and then take the place of a band edge.", "Values are capped at 50 mₑ. A heavier mass is only rough, and the interpolation's noise can make it far too light.", "Coordinates of k are in the reciprocal axes of the conventional cell.", "The remaining notes are on the crystal's structure and ground state.", "Sm is calculated as trivalent, with its 4f electrons held in the core, so their moment and levels are left out. Its PAW file is pslibrary's, regenerated with an added f projector that was set by agreement with VASP.", "Sm's empty 4f level may really lie below the conduction band, and narrow the gap.", "The gap in r²SCAN+rVV10 is usually too narrow, unless a real 4f level lies inside it."], "caution": "Some of these results are doubtful; see the notes after them.", "values": {"electron_mass_mₑ": 4.9, "electron_masses_by_direction_mₑ": {"at 9° from [1−10]": 3.5, "at 30° from [110]": 5.1, "at 14° from [11−1]": 8.1}, "electron_mass_within_layers_mₑ": 4.3, "electron_density_of_states_mass_mₑ": 2.8, "effective_density_of_conduction_states_at_300_K_per_cm3": 1.2e+20, "conduction_bottom_at": "Γ", "distance_to_the_next_conduction_band_eV": 0.04, "hole_mass_mₑ": 10, "hole_masses_by_direction_mₑ": {"at 16° from the normal to the bc plane": 4.3, "at 13° from b": 16, "normal to the ab plane": "over 50"}, "hole_mass_within_layers_mₑ": 6.7, "hole_density_of_states_mass_mₑ": 9.4, "effective_density_of_valence_states_at_300_K_per_cm3": 7.2e+20, "valence_top_at": "zone-boundary point k = (0, 0, 0.5)", "distance_to_the_next_valence_band_eV": 0.02}, "structure": {"cell": {"a": 6.792, "b": 7.124, "c": 12.279, "alpha": 92.61, "beta": 99.63, "gamma": 102.22}, "sites": [["Sm", "2i", 0.2106, 0.2401, 0.4544], ["H", "2i", 0.0427, 0.1639, 0.1348], ["H", "2i", 0.0348, 0.6084, 0.0842], ["H", "2i", 0.1296, 0.5661, 0.6446], ["H", "2i", 0.2025, 0.7405, 0.2244], ["H", "2i", 0.2741, 0.5105, 0.8746], ["H", "2i", 0.3938, 0.2355, 0.0875], ["H", "2i", 0.4501, 0.1727, 0.9099], ["H", "2i", 0.4845, 0.9735, 0.6366], ["B", "2i", 0.066, 0.8295, 0.3625], ["B", "2i", 0.1212, 0.0071, 0.7801], ["B", "2i", 0.2655, 0.756, 0.5447], ["B", "2i", 0.2808, 0.6667, 0.0144], ["B", "2i", 0.3231, 0.2941, 0.7073], ["B", "2i", 0.3432, 0.6241, 0.368], ["B", "2i", 0.4091, 0.4014, 0.225], ["O", "2i", 0.0442, 1.0005, 0.3055], ["O", "2i", 0.1005, 0.8993, 0.8667], ["O", "2i", 0.1217, 0.6923, 0.6191], ["O", "2i", 0.1262, 0.3042, 0.6392], ["O", "2i", 0.1659, 0.8932, 0.4771], ["O", "2i", 0.1751, 0.6936, 0.098], ["O", "2i", 0.1878, 0.5277, 0.9301], ["O", "2i", 0.2058, 0.7387, 0.3068], ["O", "2i", 0.286, 0.5915, 0.4743], ["O", "2i", 0.3018, 0.1338, 0.7782], ["O", "2i", 0.302, 0.4333, 0.308], ["O", "2i", 0.3209, 0.2498, 0.1495], ["O", "2i", 0.4107, 0.4735, 0.7796], ["O", "2i", 0.4494, 0.2702, 0.6243], ["O", "2i", 0.4751, 0.8479, 0.5999], ["O", "2i", 0.4764, 0.7654, 0.0172]], "relaxed_in": "r²SCAN+rVV10", "starting_structure": "a measured one from the Crystallography Open Database"}, "ground_state": {"method": "r²SCAN+rVV10", "program": "our DFT code", "energy_above_hull_meV_per_atom": 0, "magnetic_order_without_4f_moments": "none"}, "notes_on_the_results": {"notes": ["The valence band comes within 0.02 eV of its top at Γ too.", "Holes, whose edge lies at the zone-boundary point k = (0, 0, 0.5): 4.28 mₑ at 16° from the normal to the bc plane, 15.8 at 13° from b and 1600 normal to the ab plane, with a harmonic mean of 10.1. Within the layers the mass runs from 4.28 mₑ at 16° from the normal to the bc plane to 15.8 at 13° from b, with a harmonic mean of 6.74. Their band comes within 0.02 eV of that edge at Γ, where the gap counts as direct. Their density-of-states mass, with all bands and valleys, is 9.35 mₑ. At the edge's own wavevector, the next band lies 0.14 eV lower. Among the states within 0.1 eV of the edge, that vertical distance falls to about 0.02 eV."], "on_the_method": {"known_error": "We have no test on bands as narrow as its electrons' and holes', whose masses depend strongly on the functional, and whose real carriers often hop as small polarons."}}, "run_times": {"this_property": ["Our DFT code, r²SCAN+rVV10 single point with band energies, 5 runs (64 atoms, 24 k-points): from 24 s (bands at 55 k-points) to 83 s (bands at 320 k-points) on 16 vCPUs (AMD EPYC), summing to 4.8 min.", "BoltzTraP2, band interpolation and Boltzmann transport (64 atoms, 8 bands, 558 irreducible k-points): 6 s on 4 vCPUs (AMD EPYC).", "Together these used 77 vCPU-minutes."]}}